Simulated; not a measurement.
{"formula": "Ti6CrSn2", "space_group": "P-62m", "property": "magnetic ordering temperature, exchange couplings and magnons", "method": {"name": "r²SCAN linear response, with a classical Monte Carlo", "program": "The DFT code and UppASD 6.0.2"}, "notes": ["The spins are turned slightly, with all the electrons free to relax, and the energy is mapped on E = −Σ J e·e over pairs of unit vectors, so a positive J favours parallel spins.", "The response is on a k-mesh of 384 points, with 192 empty bands and a smearing of 0.1 eV.", "The model leaves out anisotropy, which can hold a collinear order against a small gain.", "The Curie–Weiss temperature is much rougher than an ordering temperature, and can have the wrong sign where couplings compete.", "A coupling's neighbours are the number of such pairs that an atom of its first site has, on average.", "An element's sites are numbered as they come in the structure.", "The values leave out spin–orbit coupling.", "The remaining notes are on the crystal's structure and ground state.", "r²SCAN puts the magnetic metals Cr, Fe and Co too low in energy beside many of their compounds, so one that has been made can seem unstable, most of all where that element is among its competing phases.", "A non-collinear magnetic order, of which none was calculated, may be lower.", "r²SCAN can give a metal moments that are too large, or that the real one lacks, and can choose the wrong order."], "caution": "Some of these results are doubtful; see the notes after them.", "structure": {"cell": {"a": 7.643, "c": 3.206}, "sites": [["Ti", "3f", 0.3643, 0, 0], ["Ti", "3g", 0.7476, 0, 0.5], ["Cr", "1a", 0, 0, 0], ["Sn", "2d", "1/3", "2/3", 0.5]], "relaxed_in": "r²SCAN", "starting_structure": "a calculated one from the Alexandria database"}, "values": {"neel_temperature_K": null, "mean_field_temperature_K": null, "curie_weiss_temperature_K": -636, "model_keeps_the_order": false, "magnon_bandwidth_meV": null, "mean_spins_within_spheres_μB": {"Cr": 2.07}, "chief_couplings": [{"pair": "Cr–Cr", "distance_Å": 3.21, "neighbours": 2, "spins": "opposed", "J_meV": -85.3}, {"pair": "Cr–Cr", "distance_Å": 7.64, "neighbours": 6, "spins": "67% opposed", "J_meV": -5.9}, {"pair": "Cr–Cr", "distance_Å": 8.29, "neighbours": 12, "spins": "33% opposed", "J_meV": 4.7}, {"pair": "Cr–Cr", "distance_Å": 9.98, "neighbours": 12, "spins": "67% opposed", "J_meV": -1.7}]}, "ground_state": {"method": "r²SCAN", "program": "dft", "energy_above_hull_meV_per_atom": 86, "magnetic_order": "antiferromagnetic"}, "notes_on_the_results": {"notes": ["In this calculation it is a metal. The moment on Ti1 (0.84 μB) counts as induced, and not as a spin.", "All of one atom's couplings add up to: Cr +218 meV. In such a sum each counts as positive where it favours this order. The model fades them out between 7 and 14 Å, and each sum is of the faded ones, though the chief couplings are given whole. Pairs that the crystal's symmetry relates have different couplings in this order, which no Heisenberg model on a rigid lattice would give. One cause may be that the order strains the cell, so that the pairs' lengths differ from those listed by up to 0.02 Å. The couplings are therefore averaged, and then add up to: Cr +211 meV. In the model, parallel spins lie 188 meV per spin above this order, with the structure held.", "Cooled in UppASD, the model ends in a spiral or canted state, 8.2 meV per spin below this order. That gain is 7.2% of the cooled state's energy. In that state the Cr–Cr pairs at 7.64 Å that are parallel in this order have a mean cosine of −0.50, and the Cr–Cr pairs at 8.29 Å that are opposed in this order have a mean cosine of +0.50. That is for the averaged couplings. With those that were calculated, a small turn lowers this order's energy.", "In a classical Monte Carlo (UppASD) the cooled state orders at 445 K, against 882 K in mean field. Since that state isn't the collinear order that was calculated, neither of its temperatures is given as a value. Couplings from small turns may not hold so far from the calculated order, so they suggest only that turning some spins would lower it.", "The remaining notes are on the crystal's structure and ground state.", "In its magnetic order, a distortion strains the crystal by up to 0.3% and shifts atoms by up to 0.03 Å, which is averaged out in the structure that is given."]}, "run_times": {"this_property": ["r²SCAN single point (18 atoms, 48 k-points, spin-polarised, light settings): 37 s on 4 vCPUs (AMD EPYC).", "r²SCAN single point with exchange couplings (18 atoms, 384 k-points, spin-polarised): 34 min on 32 vCPUs (AMD EPYC).", "UppASD, classical Heisenberg Monte Carlo temperature scan with the model's ground state (2 spins and 68 couplings per cell, supercells of some thousands of spins): 27 s on 16 vCPUs (Intel Xeon).", "Together these used 18 vCPU-hours."]}}